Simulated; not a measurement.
{"formula": "KHoS2", "space_group": "R-3m", "property": "refractive index and optical absorption", "method": {"name": "r²SCAN+rVV10 by independent particles, moved to HSE06's gap, without excitons, local fields, phonons or spin–orbit coupling", "program": "our DFT code"}, "notes": ["The 4f electrons of Ho are held in the core, so every transition from or to them is missing, and the real crystal can absorb light below these onsets.", "The onsets share the error of HSE06's gap. In our tests on six semiconductors with 4f electrons in the core, HSE06's gap was narrower than the measured one, mostly an edge of absorption, by 0.35 eV on average and by up to 0.6.", "Coordinates of k are in the reciprocal axes of the conventional cell.", "The remaining notes are on the crystal's structure and ground state.", "Ho is calculated as trivalent, with its 4f electrons held in the core, so their moment and levels are left out. Its PAW file is pslibrary's, regenerated with an added f projector that was set by agreement with VASP.", "The gap in r²SCAN+rVV10 is usually too narrow, but the 4f levels that are left out, above all Pr's and Tb's, can really lie inside a wide gap, and make the real one narrower still."], "caution": "The crystal's structure or ground state is in some doubt; see the notes after the results.", "structure": {"cell": {"a": 3.996, "c": 21.785}, "sites": [["K", "3a", 0, 0, 0], ["Ho", "3b", 0, 0, 0.5], ["S", "6c", 0, 0, 0.2344]], "relaxed_in": "r²SCAN+rVV10", "starting_structure": "a measured one from the Crystallography Open Database"}, "values": {"refractive_index_at_long_wavelengths": 2.15, "electronic_permittivity": 4.62, "refractive_index_at_589_nm": 2.24, "refractive_index_at_589_nm_by_polarisation": {"across c": 2.28, "along c": 2.16}, "birefringence_at_long_wavelengths": 0.098, "birefringence_at_589_nm": 0.123, "abbe_number": 17, "onset_of_direct_absorption_at_1_per_μm_eV": 4.03, "onset_above_band_gap_eV": 0.79, "onset_of_direct_absorption_at_10_per_μm_eV": 4.1, "direct_absorption_at_589_nm_per_μm": 0, "efficiency_of_an_ideal_solar_cell_0.5_μm_thick_by_direct_absorption_percent": 0.0}, "ground_state": {"method": "r²SCAN+rVV10", "program": "our DFT code", "energy_above_hull_meV_per_atom": 0, "magnetic_order_without_4f_moments": "none"}, "notes_on_the_results": {"notes": ["Every transition is moved up by 0.66 eV, which makes the least direct gap 4.03 eV, as in HSE06. The band gap in HSE06 is 3.23 eV, and without phonons nothing is absorbed between the two.", "The transition across r²SCAN+rVV10's least direct gap, at the zone-boundary point k = (0, 0.5, 1), is allowed: its Kane energy 2|p|²/m is 2.36 eV, as a mean over polarisations (3.5 across c and 0.00 along c). Another strong transition lies only 0.06 eV higher, and isn't counted.", "The polarisations' onsets lie close together: their spread, from where one reaches 1 per μm to where all do, is 0.03 eV.", "Up to 11 eV, the mean ε₂, smoothed, has peaks of 7.3 at 4.8 eV, 7.8 at 7.4 eV and 7.4 at 8.5 eV.", "The remaining notes are on the crystal's structure and ground state.", "Learned potentials relaxed some other structures of this formula and put them higher, and DFT didn't calculate them, so one may still be lower."], "on_the_method": {"known_error": "We have no test with 4f electrons held in the core, and in our tests on 54 other crystals with direct gaps over 1.2 eV, it missed the refractive index measured below the gap by 3% on average."}}, "run_times": {"this_property": ["Our DFT code, HSE06 single point with band energies (4 atoms, 108 k-points, bands at 3 k-points): 19 s on 16 vCPUs (AMD EPYC).", "Our DFT code, r²SCAN+rVV10 single point with independent-particle optics, 2 runs (4 atoms, 196 k-points): 7 s (1 k-point for the optics, 14 empty bands) and 32 s (25 empty bands) on 4 vCPUs (AMD EPYC).", "Together these used 7.7 vCPU-minutes."]}}